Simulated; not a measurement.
{"material": "amorphous Dy₀.₆Er₀.₄O₁.₅ on 4H-SiC", "family": "amorphous insulators on GaN and silicon carbide", "design": {"channel": "4H-SiC", "host": "Dy", "guest": "Er", "share": 0.4, "nitrogen": 0}, "what": "one periodic stack of amorphous Dy₀.₆Er₀.₄O₁.₅ and 4H-SiC(0001), with two interfaces", "formula": "Dy23Er15C120H24O69Si120", "method": "Quenched from the melt with the learned potential PET-MAD, and partly relaxed in r²SCAN (our DFT code) with the channel's inner planes held. The barriers use this stack's line-up, HSE06 edges for the channel, and dielectric-dependent PBE0 edges for the vibrating glass. The channel is two mirrored halves, whose backs are capped with hydrogen and face each other across a gap.", "check_against_measurements": {"summary": "Barriers for holes were compared with 18 photoemission values from three groups, mostly of simple oxides on GaN. A change of insulator within one group's values was 0.63 eV off, against 1.03 eV for predicting no change, but among the metal oxides alone it was hardly better than predicting no change. Barriers for electrons failed the same check (1.6 eV off, no better than no change), and oxynitrides, the interface's own dipole and the other properties are unchecked.", "properties": {"barrier for holes": {"bar": "missed, with an error in a change of 0.63 eV, where 0.5 was allowed and predicting no change gives 1.03", "least_change_taken_as_resolved": "0.65 eV"}}, "failed": {"barrier for electrons": "an error in a change of 1.63 eV, against a bar of 0.50 and 1.60 for predicting no change"}}, "known_limit": "Against 12 measured cases on GaN and SiC, ten of this method's conduction edges were within about 0.8 eV, as often high as low. MgO's was about 3 eV too low, and that of an oxide of Al and Ti 1.5 eV too high. So a change in the barrier for electrons between insulators was no better than predicting none. Where our DFT code holds a lanthanide's 4f shell in the core, it uses pslibrary's PAW files with an added f projector. That projector was set by agreement with VASP, so a repeat in VASP isn't wholly independent.", "caveats": ["The learned potential treated Dy as Y. DFT has Dy with its 4f shell in the core, so the edges leave out any 4f levels.", "The learned potential treated Er as Y. DFT has Er with its 4f shell in the core, so the edges leave out any 4f levels.", "By our own rule, a cell is partly crystallised if its cations' strongest Bragg peak is over half a perfect crystal's. Glassy ones have 0.15 to 0.4 of it, and some lie between.", "The hybrid's gaps of these glasses can miss those of real films by about 2 eV either way. Silica's is 9.9 eV against a measured 8.9 (Afanas'ev and Stesmans, 2000), and MgO's barriers on GaN are 2.3 eV for holes and 0.1 for electrons, against a measured 1.2 and 2.8 (Supardan and colleagues, 2019)."], "quench_ps": 13.8, "partly_crystallised": false, "strongest_bragg_peak_of_the_cations": 0.441, "barriers_ev": {"electrons": 0.071, "holes": 2.374}, "r2scan_gap_at_one_k_point_ev": 0.609, "largest_force_left_ev_angstrom": 1.326, "structure_from_learned_potential": {"lattice_angstrom": [[9.228, 5.328, 0.0], [-9.228, 5.328, 0.0], [0.0, 0.0, 48.434]], "sites_fractional": [["Si", 0.0035, 0.5075, 0.5663], ["Si", 0.1708, 0.8395, 0.567], ["Si", 0.0016, 0.008, 0.5655], ["Si", 0.1722, 0.3419, 0.5669], ["Si", 0.3371, 0.6709, 0.5665], ["Si", 0.3331, 0.1721, 0.5663], ["Si", 0.5027, 0.5051, 0.5666], ["Si", 0.6719, 0.84, 0.5677], ["Si", 0.5028, 0.0052, 0.5675], ["Si", 0.6679, 0.3366, 0.5658], ["Si", 0.8365, 0.6706, 0.5634], ["Si", 0.8401, 0.1761, 0.565], ["C", 0.1703, 0.6733, 0.5531], ["C", 0.3361, 0.0053, 0.5534], ["C", 0.1681, 0.1728, 0.5526], ["C", 0.3379, 0.5053, 0.5528], ["C", 0.5049, 0.8388, 0.5538], ["C", 0.501, 0.338, 0.553], ["C", 0.669, 0.6721, 0.5533], ["C", 0.8343, 0.0044, 0.5526], ["C", 0.6688, 0.1699, 0.5528], ["C", 0.8351, 0.5036, 0.5525], ["C", 0.0037, 0.8393, 0.5532], ["C", 0.006, 0.3419, 0.5525], ["Si", 0.1675, 0.6679, 0.5143], ["Si", 0.334, 0.0007, 0.5144], ["Si", 0.1669, 0.1681, 0.514], ["Si", 0.3338, 0.5005, 0.5142], ["Si", 0.5011, 0.8346, 0.5147], ["Si", 0.4996, 0.3338, 0.5142], ["Si", 0.6666, 0.6675, 0.514], ["Si", 0.8329, 0.0005, 0.514], ["Si", 0.6665, 0.1666, 0.5142], ["Si", 0.8336, 0.5003, 0.5137], ["Si", 0.0008, 0.8341, 0.5139], ["Si", 0.0015, 0.335, 0.514], ["C", 0.1667, 0.5, 0.5009], ["C", 0.3333, 0.8333, 0.5009], ["C", 0.1667, 1.0, 0.5009], ["C", 0.3333, 0.3333, 0.5009], ["C", 0.5, 0.6667, 0.5009], ["C", 0.5, 0.1667, 0.5009], ["C", 0.6667, 0.5, 0.5009], ["C", 0.8333, 0.8333, 0.5009], ["C", 0.6667, 1.0, 0.5009], ["C", 0.8333, 0.3333, 0.5009], ["C", 0.0, 0.6667, 0.5009], ["C", 0.0, 0.1667, 0.5009], ["Si", 0.1667, 0.5, 0.4618], ["Si", 0.3333, 0.8333, 0.4618], ["Si", 0.1667, 1.0, 0.4618], ["Si", 0.3333, 0.3333, 0.4618], ["Si", 0.5, 0.6667, 0.4618], ["Si", 0.5, 0.1667, 0.4618], ["Si", 0.6667, 0.5, 0.4618], ["Si", 0.8333, 0.8333, 0.4618], ["Si", 0.6667, 1.0, 0.4618], ["Si", 0.8333, 0.3333, 0.4618], ["Si", 0.0, 0.6667, 0.4618], ["Si", 0.0, 0.1667, 0.4618], ["C", 0.1667, 0.6667, 0.4488], ["C", 0.3333, 0.0, 0.4488], ["C", 0.1667, 0.1667, 0.4488], ["C", 0.3333, 0.5, 0.4488], ["C", 0.5, 0.8333, 0.4488], ["C", 0.5, 0.3333, 0.4488], ["C", 0.6667, 0.6667, 0.4488], ["C", 0.8333, 0.0, 0.4488], ["C", 0.6667, 0.1667, 0.4488], ["C", 0.8333, 0.5, 0.4488], ["C", 0.0, 0.8333, 0.4488], ["C", 0.0, 0.3333, 0.4488], ["Si", 0.1667, 0.6667, 0.4098], ["Si", 0.3333, 0.0, 0.4098], ["Si", 0.1667, 0.1667, 0.4098], ["Si", 0.3333, 0.5, 0.4098], ["Si", 0.5, 0.8333, 0.4098], ["Si", 0.5, 0.3333, 0.4098], ["Si", 0.6667, 0.6667, 0.4098], ["Si", 0.8333, 0.0, 0.4098], ["Si", 0.6667, 0.1667, 0.4098], ["Si", 0.8333, 0.5, 0.4098], ["Si", 0.0, 0.8333, 0.4098], ["Si", 0.0, 0.3333, 0.4098], ["C", 1.0, 0.5, 0.397], ["C", 0.1667, 0.8333, 0.397], ["C", 0.0, 0.0, 0.397], ["C", 0.1667, 0.3333, 0.397], ["C", 0.3333, 0.6667, 0.397], ["C", 0.3333, 0.1667, 0.397], ["C", 0.5, 0.5, 0.397], ["C", 0.6667, 0.8333, 0.397], ["C", 0.5, 1.0, 0.397], ["C", 0.6667, 0.3333, 0.397], ["C", 0.8333, 0.6667, 0.397], ["C", 0.8333, 0.1667, 0.397], ["Si", 1.0, 0.5, 0.3579], ["Si", 0.1667, 0.8333, 0.3579], ["Si", 0.0, 0.0, 0.3579], ["Si", 0.1667, 0.3333, 0.3579], ["Si", 0.3333, 0.6667, 0.3579], ["Si", 0.3333, 0.1667, 0.3579], ["Si", 0.5, 0.5, 0.3579], ["Si", 0.6667, 0.8333, 0.3579], ["Si", 0.5, 1.0, 0.3579], ["Si", 0.6667, 0.3333, 0.3579], ["Si", 0.8333, 0.6667, 0.3579], ["Si", 0.8333, 0.1667, 0.3579], ["C", 0.1667, 0.6667, 0.3448], ["C", 0.3333, 0.0, 0.3448], ["C", 0.1667, 0.1667, 0.3448], ["C", 0.3333, 0.5, 0.3448], ["C", 0.5, 0.8333, 0.3448], ["C", 0.5, 0.3333, 0.3448], ["C", 0.6667, 0.6667, 0.3448], ["C", 0.8333, 0.0, 0.3448], ["C", 0.6667, 0.1667, 0.3448], ["C", 0.8333, 0.5, 0.3448], ["C", 0.0, 0.8333, 0.3448], ["C", 0.0, 0.3333, 0.3448], ["H", 0.1667, 0.6667, 0.3228], ["H", 0.3333, 0.0, 0.3228], ["H", 0.1667, 0.1667, 0.3228], ["H", 0.3333, 0.5, 0.3228], ["H", 0.5, 0.8333, 0.3228], ["H", 0.5, 0.3333, 0.3228], ["H", 0.6667, 0.6667, 0.3228], ["H", 0.8333, 0.0, 0.3228], ["H", 0.6667, 0.1667, 0.3228], ["H", 0.8333, 0.5, 0.3228], ["H", 0.0, 0.8333, 0.3228], ["H", 0.0, 0.3333, 0.3228], ["Si", 0.0029, 0.5007, 0.9998], ["Si", 0.17, 0.8314, 0.998], ["Si", 0.0049, 0.9994, 0.0019], ["Si", 0.1661, 0.3333, 0.9992], ["Si", 0.3402, 0.67, 0.9991], ["Si", 0.3338, 0.1699, 0.998], ["Si", 0.5055, 0.5048, 0.9993], ["Si", 0.671, 0.8375, 0.9992], ["Si", 0.5007, 0.0062, 0.9995], ["Si", 0.6675, 0.337, 0.9987], ["Si", 0.8395, 0.6664, 0.9993], ["Si", 0.833, 0.1707, 0.0012], ["C", 0.1707, 0.6676, 0.0122], ["C", 0.332, 0.0017, 0.0118], ["C", 0.1694, 0.1692, 0.0131], ["C", 0.3353, 0.5007, 0.0122], ["C", 0.5047, 0.8384, 0.0123], ["C", 0.5004, 0.335, 0.012], ["C", 0.6721, 0.6712, 0.0123], ["C", 0.8364, 0.0027, 0.0127], ["C", 0.6667, 0.1702, 0.0132], ["C", 0.8357, 0.5, 0.0129], ["C", 0.0047, 0.8322, 0.013], ["C", 0.0018, 0.3348, 0.0133], ["Si", 0.1673, 0.6671, 0.0515], ["Si", 0.3326, 0.0003, 0.0513], ["Si", 0.1678, 0.1676, 0.0519], ["Si", 0.3335, 0.4999, 0.0514], ["Si", 0.5008, 0.8341, 0.0515], ["Si", 0.4998, 0.3333, 0.0513], ["Si", 0.6675, 0.6675, 0.0515], ["Si", 0.8334, 0.0002, 0.052], ["Si", 0.6664, 0.1675, 0.0519], ["Si", 0.8335, 0.4998, 0.0517], ["Si", 0.0012, 0.8326, 0.0519], ["Si", 0.0005, 0.3338, 0.052], ["C", 0.1667, 0.5, 0.0649], ["C", 0.3333, 0.8333, 0.0649], ["C", 0.1667, 1.0, 0.0649], ["C", 0.3333, 0.3333, 0.0649], ["C", 0.5, 0.6667, 0.0649], ["C", 0.5, 0.1667, 0.0649], ["C", 0.6667, 0.5, 0.0649], ["C", 0.8333, 0.8333, 0.0649], ["C", 0.6667, 1.0, 0.0649], ["C", 0.8333, 0.3333, 0.0649], ["C", 0.0, 0.6667, 0.0649], ["C", 0.0, 0.1667, 0.0649], ["Si", 0.1667, 0.5, 0.104], ["Si", 0.3333, 0.8333, 0.104], ["Si", 0.1667, 1.0, 0.104], ["Si", 0.3333, 0.3333, 0.104], ["Si", 0.5, 0.6667, 0.104], ["Si", 0.5, 0.1667, 0.104], ["Si", 0.6667, 0.5, 0.104], ["Si", 0.8333, 0.8333, 0.104], ["Si", 0.6667, 1.0, 0.104], ["Si", 0.8333, 0.3333, 0.104], ["Si", 0.0, 0.6667, 0.104], ["Si", 0.0, 0.1667, 0.104], ["C", 0.1667, 0.6667, 0.117], ["C", 0.3333, 0.0, 0.117], ["C", 0.1667, 0.1667, 0.117], ["C", 0.3333, 0.5, 0.117], ["C", 0.5, 0.8333, 0.117], ["C", 0.5, 0.3333, 0.117], ["C", 0.6667, 0.6667, 0.117], ["C", 0.8333, 0.0, 0.117], ["C", 0.6667, 0.1667, 0.117], ["C", 0.8333, 0.5, 0.117], ["C", 0.0, 0.8333, 0.117], ["C", 0.0, 0.3333, 0.117], ["Si", 0.1667, 0.6667, 0.156], ["Si", 0.3333, 0.0, 0.156], ["Si", 0.1667, 0.1667, 0.156], ["Si", 0.3333, 0.5, 0.156], ["Si", 0.5, 0.8333, 0.156], ["Si", 0.5, 0.3333, 0.156], ["Si", 0.6667, 0.6667, 0.156], ["Si", 0.8333, 0.0, 0.156], ["Si", 0.6667, 0.1667, 0.156], ["Si", 0.8333, 0.5, 0.156], ["Si", 0.0, 0.8333, 0.156], ["Si", 0.0, 0.3333, 0.156], ["C", 1.0, 0.5, 0.1688], ["C", 0.1667, 0.8333, 0.1688], ["C", 0.0, 0.0, 0.1688], ["C", 0.1667, 0.3333, 0.1688], ["C", 0.3333, 0.6667, 0.1688], ["C", 0.3333, 0.1667, 0.1688], ["C", 0.5, 0.5, 0.1688], ["C", 0.6667, 0.8333, 0.1688], ["C", 0.5, 1.0, 0.1688], ["C", 0.6667, 0.3333, 0.1688], ["C", 0.8333, 0.6667, 0.1688], ["C", 0.8333, 0.1667, 0.1688], ["Si", 1.0, 0.5, 0.2079], ["Si", 0.1667, 0.8333, 0.2079], ["Si", 0.0, 0.0, 0.2079], ["Si", 0.1667, 0.3333, 0.2079], ["Si", 0.3333, 0.6667, 0.2079], ["Si", 0.3333, 0.1667, 0.2079], ["Si", 0.5, 0.5, 0.2079], ["Si", 0.6667, 0.8333, 0.2079], ["Si", 0.5, 1.0, 0.2079], ["Si", 0.6667, 0.3333, 0.2079], ["Si", 0.8333, 0.6667, 0.2079], ["Si", 0.8333, 0.1667, 0.2079], ["C", 0.1667, 0.6667, 0.221], ["C", 0.3333, 0.0, 0.221], ["C", 0.1667, 0.1667, 0.221], ["C", 0.3333, 0.5, 0.221], ["C", 0.5, 0.8333, 0.221], ["C", 0.5, 0.3333, 0.221], ["C", 0.6667, 0.6667, 0.221], ["C", 0.8333, 0.0, 0.221], ["C", 0.6667, 0.1667, 0.221], ["C", 0.8333, 0.5, 0.221], ["C", 0.0, 0.8333, 0.221], ["C", 0.0, 0.3333, 0.221], ["H", 0.1667, 0.6667, 0.2431], ["H", 0.3333, 0.0, 0.2431], ["H", 0.1667, 0.1667, 0.2431], ["H", 0.3333, 0.5, 0.2431], ["H", 0.5, 0.8333, 0.2431], ["H", 0.5, 0.3333, 0.2431], ["H", 0.6667, 0.6667, 0.2431], ["H", 0.8333, 0.0, 0.2431], ["H", 0.6667, 0.1667, 0.2431], ["H", 0.8333, 0.5, 0.2431], ["H", 0.0, 0.8333, 0.2431], ["H", 0.0, 0.3333, 0.2431], ["O", 0.7339, 0.9743, 0.6983], ["Dy", 0.7141, 0.6918, 0.9386], ["Dy", 0.8207, 0.4477, 0.8016], ["O", 0.6712, 0.3427, 0.9652], ["Er", 0.6006, 0.2306, 0.7514], ["O", 0.6888, 0.8398, 0.6017], ["O", 0.142, 0.0657, 0.7011], ["O", 0.1603, 0.1766, 0.9156], ["O", 0.586, 0.242, 0.7029], ["Er", 0.9652, 0.1235, 0.9407], ["O", 0.9004, 0.8731, 0.6466], ["O", 0.668, 0.8045, 0.864], ["O", 0.5115, 0.515, 0.6004], ["O", 0.4025, 0.267, 0.7559], ["Er", 0.0824, 0.3923, 0.8816], ["Dy", 0.3458, 0.3833, 0.9357], ["O", 0.9384, 0.9405, 0.8349], ["Dy", 0.8478, 0.0389, 0.6288], ["O", 0.2524, 0.4942, 0.9121], ["O", 0.0619, 0.6271, 0.7353], ["O", 0.9985, 0.011, 0.5987], ["Dy", 0.3848, 0.4943, 0.7524], ["O", 0.9085, 0.897, 0.9166], ["Dy", 0.0917, 0.6453, 0.6895], ["Er", 0.6039, 0.4745, 0.688], ["O", 0.6664, 0.334, 0.5986], ["O", 0.6791, 0.8463, 0.9643], ["O", 0.0833, 0.2035, 0.6478], ["O", 0.6021, 0.2587, 0.7995], ["Dy", 0.2957, 0.6071, 0.8116], ["O", 0.4861, 0.9539, 0.6611], ["Er", 0.3889, 0.2663, 0.8015], ["O", 0.1728, 0.8505, 0.6008], ["O", 0.7888, 0.1071, 0.9135], ["O", 1.0, 0.3845, 0.6984], ["Er", 0.967, 0.157, 0.8132], ["Dy", 0.8699, 0.9819, 0.8779], ["O", 0.8571, 0.1866, 0.5982], ["O", 0.8709, 0.6821, 0.7986], ["O", 0.1318, 0.8897, 0.7618], ["O", 0.8492, 0.6522, 0.7029], ["Dy", 0.8736, 0.8637, 0.6923], ["Dy", 0.1065, 0.9042, 0.8087], ["O", 0.9574, 0.1974, 0.8566], ["Dy", 0.7085, 0.9517, 0.7496], ["O", 0.8917, 0.9049, 0.7397], ["Dy", 0.036, 0.39, 0.6291], ["Dy", 0.9102, 0.6966, 0.7498], ["O", 0.5286, 0.7215, 0.7335], ["O", 0.3764, 0.4127, 0.6806], ["O", 0.3147, 0.814, 0.7074], ["Er", 0.1907, 0.6367, 0.936], ["Er", 0.1369, 0.0905, 0.7473], ["O", 0.9849, 0.4818, 0.9082], ["Dy", 0.7728, 0.2015, 0.6941], ["Dy", 0.8284, 0.3426, 0.9394], ["O", 0.1552, 0.3221, 0.9653], ["Er", 0.5799, 0.9408, 0.9367], ["O", 0.1434, 0.1363, 0.7932], ["Dy", 0.5863, 0.1887, 0.632], ["Dy", 0.3428, 0.0229, 0.6867], ["O", 0.2534, 0.5383, 0.8544], ["Dy", 0.5107, 0.7925, 0.6903], ["Er", 0.309, 0.7986, 0.63], ["O", 0.8481, 0.6629, 0.966], ["O", 0.5388, 0.5616, 0.9097], ["O", 0.5, 0.0188, 0.9661], ["O", 0.0068, 0.4958, 0.9658], ["O", 0.0008, 0.5132, 0.5993], ["O", 0.3387, 0.6743, 0.5995], ["O", 0.6375, 0.6972, 0.6709], ["O", 0.1845, 0.3557, 0.6004], ["O", 0.0119, 0.9945, 0.9682], ["Dy", 0.4728, 0.9825, 0.8086], ["O", 0.8292, 0.1755, 0.9672], ["O", 0.3225, 0.1762, 0.5997], ["Er", 0.1361, 0.9923, 0.6311], ["O", 0.2457, 0.5722, 0.7656], ["O", 0.9737, 0.3683, 0.7966], ["O", 0.3523, 0.6772, 0.9657], ["O", 0.5175, 0.5165, 0.9658], ["Er", 0.1549, 0.2841, 0.6907], ["Er", 0.7112, 0.7913, 0.8202], ["O", 0.3259, 0.0597, 0.8221], ["O", 0.4019, 0.8034, 0.9098], ["O", 0.7726, 0.9843, 0.7935], ["O", 0.8012, 0.2176, 0.6492], ["O", 0.5033, 0.7956, 0.8179], ["O", 0.4983, 0.0056, 0.6013], ["O", 0.1629, 0.3124, 0.7371], ["O", 0.166, 0.8465, 0.6616], ["O", 0.2501, 0.7901, 0.8017], ["O", 0.7897, 0.1878, 0.7406], ["Dy", 0.7039, 0.6658, 0.6281], ["O", 0.1867, 0.5866, 0.6546], ["Er", 0.0114, 0.4044, 0.7483], ["Er", 0.363, 0.3459, 0.6312], ["Dy", 0.1586, 0.9904, 0.9386], ["O", 0.4242, 0.4923, 0.7969], ["O", 0.5002, 0.9903, 0.763], ["O", 0.1717, 0.8243, 0.9634], ["O", 0.3219, 0.1713, 0.9638], ["Dy", 0.2746, 0.7871, 0.7538], ["Dy", 0.4437, 0.6595, 0.8841], ["O", 0.6142, 0.4408, 0.6464], ["O", 0.3641, 0.1486, 0.65], ["O", 0.7973, 0.45, 0.7586]]}, "structure_after_r2scan": {"lattice_angstrom": [[9.228, 5.328, 0.0], [-9.228, 5.328, 0.0], [0.0, 0.0, 48.434]], "sites_fractional": [["Si", 0.0061, 0.5052, 0.5674], ["Si", 0.1683, 0.8352, 0.5673], ["Si", 0.9985, 0.0035, 0.5662], ["Si", 0.1674, 0.3362, 0.5665], ["Si", 0.3362, 0.6677, 0.567], ["Si", 0.334, 0.1667, 0.5658], ["Si", 0.4941, 0.4951, 0.5663], ["Si", 0.6674, 0.8339, 0.5674], ["Si", 0.5007, 0.0001, 0.5669], ["Si", 0.6661, 0.3326, 0.5668], ["Si", 0.8344, 0.667, 0.5584], ["Si", 0.8364, 0.1708, 0.5644], ["C", 0.1695, 0.6706, 0.5536], ["C", 0.3332, 0.9998, 0.5534], ["C", 0.1667, 0.1678, 0.5534], ["C", 0.3334, 0.5008, 0.5529], ["C", 0.5026, 0.8341, 0.5537], ["C", 0.5005, 0.3336, 0.5529], ["C", 0.6646, 0.6649, 0.5539], ["C", 0.8321, 0.9997, 0.5529], ["C", 0.6671, 0.1676, 0.553], ["C", 0.8354, 0.5001, 0.5535], ["C", 0.0016, 0.8361, 0.5533], ["C", 0.0028, 0.3381, 0.5527], ["Si", 0.1678, 0.6674, 0.5145], ["Si", 0.3335, 0.9994, 0.5143], ["Si", 0.1666, 0.1674, 0.5143], ["Si", 0.3327, 0.4995, 0.5142], ["Si", 0.5008, 0.8341, 0.5146], ["Si", 0.4995, 0.3328, 0.5141], ["Si", 0.6654, 0.6662, 0.5134], ["Si", 0.8326, 0.0002, 0.514], ["Si", 0.6658, 0.1662, 0.5142], ["Si", 0.8337, 0.499, 0.5134], ["Si", 0.0013, 0.8344, 0.5133], ["Si", 0.0014, 0.3348, 0.514], ["C", 0.1667, 0.5, 0.5009], ["C", 0.3333, 0.8333, 0.5009], ["C", 0.1667, 1.0, 0.5009], ["C", 0.3333, 0.3333, 0.5009], ["C", 0.5, 0.6667, 0.5009], ["C", 0.5, 0.1667, 0.5009], ["C", 0.6667, 0.5, 0.5009], ["C", 0.8333, 0.8333, 0.5009], ["C", 0.6667, 1.0, 0.5009], ["C", 0.8333, 0.3333, 0.5009], ["C", 0.0, 0.6667, 0.5009], ["C", 0.0, 0.1667, 0.5009], ["Si", 0.1667, 0.5, 0.4618], ["Si", 0.3333, 0.8333, 0.4618], ["Si", 0.1667, 1.0, 0.4618], ["Si", 0.3333, 0.3333, 0.4618], ["Si", 0.5, 0.6667, 0.4618], ["Si", 0.5, 0.1667, 0.4618], ["Si", 0.6667, 0.5, 0.4618], ["Si", 0.8333, 0.8333, 0.4618], ["Si", 0.6667, 1.0, 0.4618], ["Si", 0.8333, 0.3333, 0.4618], ["Si", 0.0, 0.6667, 0.4618], ["Si", 0.0, 0.1667, 0.4618], ["C", 0.1667, 0.6667, 0.4488], ["C", 0.3333, 0.0, 0.4488], ["C", 0.1667, 0.1667, 0.4488], ["C", 0.3333, 0.5, 0.4488], ["C", 0.5, 0.8333, 0.4488], ["C", 0.5, 0.3333, 0.4488], ["C", 0.6667, 0.6667, 0.4488], ["C", 0.8333, 0.0, 0.4488], ["C", 0.6667, 0.1667, 0.4488], ["C", 0.8333, 0.5, 0.4488], ["C", 0.0, 0.8333, 0.4488], ["C", 0.0, 0.3333, 0.4488], ["Si", 0.1667, 0.6667, 0.4098], ["Si", 0.3333, 0.0, 0.4098], ["Si", 0.1667, 0.1667, 0.4098], ["Si", 0.3333, 0.5, 0.4098], ["Si", 0.5, 0.8333, 0.4098], ["Si", 0.5, 0.3333, 0.4098], ["Si", 0.6667, 0.6667, 0.4098], ["Si", 0.8333, 0.0, 0.4098], ["Si", 0.6667, 0.1667, 0.4098], ["Si", 0.8333, 0.5, 0.4098], ["Si", 0.0, 0.8333, 0.4098], ["Si", 0.0, 0.3333, 0.4098], ["C", 1.0, 0.5, 0.397], ["C", 0.1667, 0.8333, 0.397], ["C", 0.0, 0.0, 0.397], ["C", 0.1667, 0.3333, 0.397], ["C", 0.3333, 0.6667, 0.397], ["C", 0.3333, 0.1667, 0.397], ["C", 0.5, 0.5, 0.397], ["C", 0.6667, 0.8333, 0.397], ["C", 0.5, 1.0, 0.397], ["C", 0.6667, 0.3333, 0.397], ["C", 0.8333, 0.6667, 0.397], ["C", 0.8333, 0.1667, 0.397], ["Si", 1.0, 0.5, 0.3579], ["Si", 0.1667, 0.8333, 0.3579], ["Si", 0.0, 0.0, 0.3579], ["Si", 0.1667, 0.3333, 0.3579], ["Si", 0.3333, 0.6667, 0.3579], ["Si", 0.3333, 0.1667, 0.3579], ["Si", 0.5, 0.5, 0.3579], ["Si", 0.6667, 0.8333, 0.3579], ["Si", 0.5, 1.0, 0.3579], ["Si", 0.6667, 0.3333, 0.3579], ["Si", 0.8333, 0.6667, 0.3579], ["Si", 0.8333, 0.1667, 0.3579], ["C", 0.1667, 0.6667, 0.3448], ["C", 0.3333, 0.0, 0.3448], ["C", 0.1667, 0.1667, 0.3448], ["C", 0.3333, 0.5, 0.3448], ["C", 0.5, 0.8333, 0.3448], ["C", 0.5, 0.3333, 0.3448], ["C", 0.6667, 0.6667, 0.3448], ["C", 0.8333, 0.0, 0.3448], ["C", 0.6667, 0.1667, 0.3448], ["C", 0.8333, 0.5, 0.3448], ["C", 0.0, 0.8333, 0.3448], ["C", 0.0, 0.3333, 0.3448], ["H", 0.1667, 0.6667, 0.3228], ["H", 0.3333, 0.0, 0.3228], ["H", 0.1667, 0.1667, 0.3228], ["H", 0.3333, 0.5, 0.3228], ["H", 0.5, 0.8333, 0.3228], ["H", 0.5, 0.3333, 0.3228], ["H", 0.6667, 0.6667, 0.3228], ["H", 0.8333, 0.0, 0.3228], ["H", 0.6667, 0.1667, 0.3228], ["H", 0.8333, 0.5, 0.3228], ["H", 0.0, 0.8333, 0.3228], ["H", 0.0, 0.3333, 0.3228], ["Si", 0.0002, 0.5002, 0.0001], ["Si", 0.1687, 0.8316, 0.9987], ["Si", 0.0035, 0.9999, 0.0022], ["Si", 0.1683, 0.3375, 0.9993], ["Si", 0.3394, 0.6711, 0.9992], ["Si", 0.3305, 0.1665, 0.9977], ["Si", 0.5026, 0.5033, 1.0], ["Si", 0.6708, 0.8358, 0.9995], ["Si", 0.5028, 0.0067, 0.9989], ["Si", 0.6652, 0.3375, 0.9994], ["Si", 0.8388, 0.6665, 0.0], ["Si", 0.835, 0.1707, 0.0012], ["C", 0.1694, 0.6669, 0.012], ["C", 0.3336, 0.0016, 0.0116], ["C", 0.1684, 0.1698, 0.0127], ["C", 0.3358, 0.5033, 0.0126], ["C", 0.5046, 0.8384, 0.012], ["C", 0.4971, 0.3329, 0.0121], ["C", 0.6707, 0.6695, 0.0125], ["C", 0.8354, 0.002, 0.0128], ["C", 0.6679, 0.1707, 0.0128], ["C", 0.8344, 0.4999, 0.0133], ["C", 0.0039, 0.8332, 0.0133], ["C", 0.002, 0.3355, 0.0132], ["Si", 0.1671, 0.6667, 0.0515], ["Si", 0.3331, 0.0004, 0.0512], ["Si", 0.1677, 0.1676, 0.0517], ["Si", 0.3334, 0.5004, 0.0516], ["Si", 0.5008, 0.8342, 0.0515], ["Si", 0.4988, 0.3326, 0.0514], ["Si", 0.6673, 0.6672, 0.0517], ["Si", 0.8332, 0.0001, 0.0521], ["Si", 0.6666, 0.1675, 0.0518], ["Si", 0.8334, 0.4997, 0.0519], ["Si", 0.001, 0.8328, 0.052], ["Si", 0.0005, 0.3338, 0.052], ["C", 0.1667, 0.5, 0.0649], ["C", 0.3333, 0.8333, 0.0649], ["C", 0.1667, 1.0, 0.0649], ["C", 0.3333, 0.3333, 0.0649], ["C", 0.5, 0.6667, 0.0649], ["C", 0.5, 0.1667, 0.0649], ["C", 0.6667, 0.5, 0.0649], ["C", 0.8333, 0.8333, 0.0649], ["C", 0.6667, 1.0, 0.0649], ["C", 0.8333, 0.3333, 0.0649], ["C", 0.0, 0.6667, 0.0649], ["C", 0.0, 0.1667, 0.0649], ["Si", 0.1667, 0.5, 0.104], ["Si", 0.3333, 0.8333, 0.104], ["Si", 0.1667, 1.0, 0.104], ["Si", 0.3333, 0.3333, 0.104], ["Si", 0.5, 0.6667, 0.104], ["Si", 0.5, 0.1667, 0.104], ["Si", 0.6667, 0.5, 0.104], ["Si", 0.8333, 0.8333, 0.104], ["Si", 0.6667, 1.0, 0.104], ["Si", 0.8333, 0.3333, 0.104], ["Si", 0.0, 0.6667, 0.104], ["Si", 0.0, 0.1667, 0.104], ["C", 0.1667, 0.6667, 0.117], ["C", 0.3333, 0.0, 0.117], ["C", 0.1667, 0.1667, 0.117], ["C", 0.3333, 0.5, 0.117], ["C", 0.5, 0.8333, 0.117], ["C", 0.5, 0.3333, 0.117], ["C", 0.6667, 0.6667, 0.117], ["C", 0.8333, 0.0, 0.117], ["C", 0.6667, 0.1667, 0.117], ["C", 0.8333, 0.5, 0.117], ["C", 0.0, 0.8333, 0.117], ["C", 0.0, 0.3333, 0.117], ["Si", 0.1667, 0.6667, 0.156], ["Si", 0.3333, 0.0, 0.156], ["Si", 0.1667, 0.1667, 0.156], ["Si", 0.3333, 0.5, 0.156], ["Si", 0.5, 0.8333, 0.156], ["Si", 0.5, 0.3333, 0.156], ["Si", 0.6667, 0.6667, 0.156], ["Si", 0.8333, 0.0, 0.156], ["Si", 0.6667, 0.1667, 0.156], ["Si", 0.8333, 0.5, 0.156], ["Si", 0.0, 0.8333, 0.156], ["Si", 0.0, 0.3333, 0.156], ["C", 1.0, 0.5, 0.1688], ["C", 0.1667, 0.8333, 0.1688], ["C", 0.0, 0.0, 0.1688], ["C", 0.1667, 0.3333, 0.1688], ["C", 0.3333, 0.6667, 0.1688], ["C", 0.3333, 0.1667, 0.1688], ["C", 0.5, 0.5, 0.1688], ["C", 0.6667, 0.8333, 0.1688], ["C", 0.5, 1.0, 0.1688], ["C", 0.6667, 0.3333, 0.1688], ["C", 0.8333, 0.6667, 0.1688], ["C", 0.8333, 0.1667, 0.1688], ["Si", 1.0, 0.5, 0.2079], ["Si", 0.1667, 0.8333, 0.2079], ["Si", 0.0, 0.0, 0.2079], ["Si", 0.1667, 0.3333, 0.2079], ["Si", 0.3333, 0.6667, 0.2079], ["Si", 0.3333, 0.1667, 0.2079], ["Si", 0.5, 0.5, 0.2079], ["Si", 0.6667, 0.8333, 0.2079], ["Si", 0.5, 1.0, 0.2079], ["Si", 0.6667, 0.3333, 0.2079], ["Si", 0.8333, 0.6667, 0.2079], ["Si", 0.8333, 0.1667, 0.2079], ["C", 0.1667, 0.6667, 0.221], ["C", 0.3333, 0.0, 0.221], ["C", 0.1667, 0.1667, 0.221], ["C", 0.3333, 0.5, 0.221], ["C", 0.5, 0.8333, 0.221], ["C", 0.5, 0.3333, 0.221], ["C", 0.6667, 0.6667, 0.221], ["C", 0.8333, 0.0, 0.221], ["C", 0.6667, 0.1667, 0.221], ["C", 0.8333, 0.5, 0.221], ["C", 0.0, 0.8333, 0.221], ["C", 0.0, 0.3333, 0.221], ["H", 0.1667, 0.6667, 0.2431], ["H", 0.3333, 0.0, 0.2431], ["H", 0.1667, 0.1667, 0.2431], ["H", 0.3333, 0.5, 0.2431], ["H", 0.5, 0.8333, 0.2431], ["H", 0.5, 0.3333, 0.2431], ["H", 0.6667, 0.6667, 0.2431], ["H", 0.8333, 0.0, 0.2431], ["H", 0.6667, 0.1667, 0.2431], ["H", 0.8333, 0.5, 0.2431], ["H", 0.0, 0.8333, 0.2431], ["H", 0.0, 0.3333, 0.2431], ["O", 0.6695, 0.9154, 0.699], ["Dy", 0.7023, 0.6729, 0.9396], ["Dy", 0.7586, 0.3837, 0.7999], ["O", 0.6638, 0.3461, 0.9659], ["Er", 0.5436, 0.1678, 0.75], ["O", 0.6775, 0.8225, 0.6014], ["O", 0.0612, 0.0125, 0.6999], ["O", 0.1104, 0.1655, 0.9133], ["O", 0.5356, 0.1867, 0.7015], ["Er", 0.9152, 0.0721, 0.9391], ["O", 0.8569, 0.8392, 0.6471], ["O", 0.6382, 0.7586, 0.8614], ["O", 0.4878, 0.4921, 0.6002], ["O", 0.3357, 0.1818, 0.7531], ["Er", 0.08, 0.3213, 0.8844], ["Dy", 0.3406, 0.3615, 0.9375], ["O", 0.8976, 0.889, 0.8324], ["Dy", 0.8235, 0.0192, 0.6278], ["O", 0.2542, 0.4667, 0.9116], ["O", 0.0017, 0.5642, 0.7351], ["O", 0.9903, 0.9981, 0.5997], ["Dy", 0.3222, 0.43, 0.7476], ["O", 0.9012, 0.8658, 0.9165], ["Dy", 0.0418, 0.5923, 0.6898], ["Er", 0.5541, 0.4275, 0.6892], ["O", 0.6698, 0.3348, 0.6], ["O", 0.6803, 0.8409, 0.9643], ["O", 0.0582, 0.1815, 0.6473], ["O", 0.5429, 0.1959, 0.7967], ["Dy", 0.2553, 0.5404, 0.8106], ["O", 0.4212, 0.8902, 0.6608], ["Er", 0.3292, 0.1978, 0.7973], ["O", 0.1567, 0.8377, 0.6015], ["O", 0.7353, 0.0155, 0.9122], ["O", 0.9503, 0.326, 0.6983], ["Er", 0.9212, 0.102, 0.8124], ["Dy", 0.8343, 0.9344, 0.8776], ["O", 0.8512, 0.1762, 0.5978], ["O", 0.8097, 0.6213, 0.7975], ["O", 0.0739, 0.8263, 0.7608], ["O", 0.7845, 0.5977, 0.7029], ["Dy", 0.8177, 0.8175, 0.6931], ["Dy", 0.0549, 0.8469, 0.8071], ["O", 0.9309, 0.1465, 0.8557], ["Dy", 0.65, 0.8966, 0.7496], ["O", 0.8341, 0.8467, 0.7403], ["Dy", 0.9968, 0.3459, 0.6289], ["Dy", 0.8515, 0.6371, 0.7493], ["O", 0.4691, 0.6715, 0.7343], ["O", 0.3384, 0.3932, 0.6972], ["O", 0.2555, 0.7552, 0.7075], ["Er", 0.1798, 0.5839, 0.9349], ["Er", 0.0755, 0.026, 0.7459], ["O", 0.9787, 0.4141, 0.9091], ["Dy", 0.7205, 0.1452, 0.6934], ["Dy", 0.8166, 0.3296, 0.9418], ["O", 0.1708, 0.3446, 0.9655], ["Er", 0.5285, 0.8803, 0.9388], ["O", 0.0877, 0.0719, 0.7913], ["Dy", 0.5449, 0.1699, 0.6296], ["Dy", 0.3042, 0.9683, 0.6853], ["O", 0.2365, 0.471, 0.854], ["Dy", 0.4465, 0.7251, 0.6908], ["Er", 0.2494, 0.7384, 0.6303], ["O", 0.847, 0.6629, 0.9667], ["O", 0.5318, 0.5386, 0.9097], ["O", 0.5089, 0.0176, 0.9653], ["O", 0.9964, 0.4918, 0.9658], ["O", 0.011, 0.5112, 0.6009], ["O", 0.3395, 0.6684, 0.6001], ["O", 0.5835, 0.6453, 0.6709], ["O", 0.1688, 0.339, 0.6004], ["O", 0.0044, 0.9907, 0.9682], ["Dy", 0.4206, 0.9178, 0.8072], ["O", 0.8374, 0.1758, 0.967], ["O", 0.3375, 0.1695, 0.5996], ["Er", 0.0916, 0.9475, 0.6339], ["O", 0.1852, 0.5053, 0.7639], ["O", 0.9085, 0.3007, 0.7945], ["O", 0.3535, 0.6849, 0.9651], ["O", 0.5079, 0.5118, 0.9662], ["Er", 0.1094, 0.2391, 0.692], ["Er", 0.676, 0.7444, 0.8185], ["O", 0.2741, 0.9982, 0.8199], ["O", 0.3631, 0.7557, 0.9086], ["O", 0.7236, 0.9349, 0.7937], ["O", 0.7569, 0.1757, 0.6482], ["O", 0.4581, 0.731, 0.816], ["O", 0.4983, 0.0024, 0.6005], ["O", 0.0927, 0.2424, 0.7377], ["O", 0.1119, 0.7928, 0.6616], ["O", 0.2027, 0.726, 0.801], ["O", 0.7316, 0.1316, 0.7397], ["Dy", 0.6553, 0.6346, 0.6301], ["O", 0.1521, 0.5403, 0.6564], ["Er", 0.9535, 0.3424, 0.748], ["Er", 0.3202, 0.308, 0.6277], ["Dy", 0.1339, 0.9653, 0.9388], ["O", 0.361, 0.4167, 0.7926], ["O", 0.4467, 0.9303, 0.7622], ["O", 0.1674, 0.8262, 0.9645], ["O", 0.3096, 0.1594, 0.963], ["Dy", 0.2176, 0.7221, 0.7537], ["Dy", 0.4216, 0.6202, 0.8826], ["O", 0.5473, 0.3942, 0.6471], ["O", 0.3048, 0.1071, 0.6517], ["O", 0.733, 0.3893, 0.7572]]}, "definitions": "The barrier for holes is the channel's valence edge less the insulator's, and that for electrons is the insulator's conduction edge less the channel's. By our own rule, the glass's valence edge passes over one filled level for every 20 anions, which in oxides usually puts it 0.2 to 0.7 eV under the highest, and with nitrogen can put it further. Its conduction edge passes over up to as many empty levels that are spread over fewer than ten atoms.", "run_times": ["r²SCAN and HSE06 on the channel's crystal in our DFT code (8 atoms): 8 s on 16 vCPUs (Intel Xeon).", "melt, quench and vibrations of the glass with PET-MAD, 6 runs (100 atoms): 911 to 1,577 s each on 4 vCPUs (AMD EPYC, Intel Xeon).", "r²SCAN relaxation of the glass in our DFT code, 6 runs (100 atoms): 130 to 824 s each on 16 vCPUs (Intel Xeon).", "levels of the glass in our DFT code, once with HSE06 and twice with dielectric-dependent PBE0, 6 runs (100 atoms): 426 to 538 s each on 16 vCPUs (Intel Xeon).", "melt and quench of the insulator on the channel with PET-MAD, 10 runs (275 atoms): 798 to 2,029 s each on 16 vCPUs (AMD EPYC, Intel Xeon).", "r²SCAN relaxation of the stack in our DFT code, 10 runs (371 atoms): 338 to 924 s each on 16 vCPUs (Intel Xeon)."]}